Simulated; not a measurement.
{"formula": "CsDyZnSe3", "space_group": "Cmcm", "property": "band gap", "method": {"name": "HSE06, without phonons or spin–orbit coupling", "program": "our DFT code", "known_error": "In our tests on six semiconductors with 4f electrons in the core, HSE06's gap was narrower than the measured one, mostly an edge of absorption, by 0.35 eV on average and by up to 0.6."}, "notes": ["Real 4f levels can lie within the gap, and absorb light below it.", "Coordinates of k are in the reciprocal axes of the conventional cell.", "The remaining notes are on the crystal's structure and ground state.", "Dy is calculated as trivalent, with its 4f electrons held in the core, so their moment and levels are left out. Its PAW file is pslibrary's, regenerated with an added f projector that was set by agreement with VASP."], "structure": {"cell": {"a": 4.119, "b": 15.79, "c": 10.877}, "sites": [["Cs", "4c", 0, 0.259, 0.25], ["Dy", "4a", 0, 0, 0], ["Zn", "4c", 0, 0.5407, 0.25], ["Se", "4c", 0, 0.9459, 0.25], ["Se", "8f", 0, 0.3809, 0.5582]], "relaxed_in": "r²SCAN+rVV10", "starting_structure": "a measured one from the Crystallography Open Database"}, "values": {"band_gap_eV": 3.01, "gap_type": "indirect", "valence_top_at": "Γ", "conduction_bottom_at": "zone-boundary point k = (0, 1, 0)", "least_direct_gap_eV": 3.09, "least_direct_gap_at": "Γ"}, "ground_state": {"method": "r²SCAN+rVV10", "program": "our DFT code", "energy_above_hull_meV_per_atom": 0, "band_gap_eV": 2.52, "magnetic_order_without_4f_moments": "none"}, "run_times": {"this_property": ["Our DFT code, HSE06 single point with band energies (12 atoms, 48 k-points, bands at 1 k-point): 2.6 min on 16 vCPUs (AMD EPYC)."]}}